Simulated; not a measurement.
{"formula": "Sc3HfIn", "space_group": "P2_1/m", "property": "electric field gradients and quadrupole couplings", "method": {"name": "r²SCAN", "program": "dft", "known_error": "In our tests on 74 crystals, none a known magnet or with a U, 83 quadrupole couplings lay typically 10% from the measured ones, but small ones can be far off, and in four salts with nearly degenerate d orbitals Fe's Mössbauer splittings were mostly 1.6 to 3 times too large."}, "notes": ["The gradients are for atoms at rest. Vzz is the tensor's principal value of largest size. A coupling is the size of eQVzz/h, for the isotope's tabulated quadrupole moment Q (Stone, IAEA, INDC(NDS)-0833, 2021). A site's number counts its element's sites in the structure's order.", "Spin–orbit coupling is left out, which can move the gradients at and beside Hf and In. In our tests it moved some heavy elements' by next to nothing, and Bi's in Bi₂Se₃ by over half.", "The gradients are those of the magnetic state, whose order, uneven filling of the orbitals or slight distortion can give a site a gradient or an asymmetry that the structure's symmetry forbids. Where it makes a site's atoms differ, the largest is given. An NQR line leaves out the hyperfine field of that order, which would split it.", "The remaining notes are on the crystal's structure and ground state.", "r²SCAN can give a metal moments that are too large, or that the real one lacks, and can choose the wrong order."], "caution": "Some of these results are doubtful; see the notes after them.", "structure": {"cell": {"a": 5.653, "b": 5.097, "c": 8.379, "beta": 107.94}, "sites": [["Sc", "2e", 0.1433, 0.25, 0.098], ["Sc", "2e", 0.3323, 0.25, 0.4997], ["Sc", "2e", 0.7502, 0.25, 0.2835], ["Hf", "2e", 0.5071, 0.25, 0.8932], ["In", "2e", 0.9151, 0.25, 0.6949]], "relaxed_in": "r²SCAN", "starting_structure": "a calculated one from the Alexandria database"}, "values": {"sites": {"Sc1": {"Vzz_1e21_V_per_m2": -1.82, "asymmetry": 0.19, "isotope": "45Sc", "quadrupole_coupling_size_MHz": 9.66, "highest_NQR_line_MHz": 2.06}, "Sc2": {"Vzz_1e21_V_per_m2": -1.13, "asymmetry": 0.05, "isotope": "45Sc", "quadrupole_coupling_size_MHz": 6.03, "highest_NQR_line_MHz": 1.29}, "Sc3": {"Vzz_1e21_V_per_m2": -1.38, "asymmetry": 0.06, "isotope": "45Sc", "quadrupole_coupling_size_MHz": 7.35, "highest_NQR_line_MHz": 1.57}, "Hf": {"Vzz_1e21_V_per_m2": 4.65, "asymmetry": 0.13, "isotope": "177Hf", "quadrupole_coupling_size_MHz": 379, "highest_NQR_line_MHz": 81.0}, "In": {"Vzz_1e21_V_per_m2": 0.44, "asymmetry": 0.75, "Vzz_axis": "along its bonds to Hf and Sc", "isotope": "115In", "quadrupole_coupling_size_MHz": 8.25, "highest_NQR_line_MHz": 1.31}}}, "ground_state": {"method": "r²SCAN", "program": "dft", "energy_above_hull_meV_per_atom": 76, "magnetic_order": "antiferromagnetic", "kind_of_order_is_decided_in_this_method": false}, "notes_on_the_results": {"notes": ["By Löwdin's projections, In's p orbital along the axis of Vzz holds 0.98 electrons, and the two across it 1.00 each on average. These counts move charge from anions to cations, so they compare only between sites with like neighbours, and to about 0.03 electron. In our tests an imbalance of under 0.2 electron followed the gradient poorly.", "At Sc1, Sc2, Sc3 and Hf, a coarser mesh of k-points may change the gradient by up to a quarter, or by 0.04 × 10²¹ V/m² where it is small.", "The remaining notes are on the crystal's structure and ground state.", "The magnetic order is undecided, since the lowest states are too close to rank with confidence."]}, "run_times": {"this_property": ["r²SCAN single point with electric field gradients, 2 runs (20 atoms, spin-polarised): 4.2 min (196 k-points) and 7.6 min (432 k-points) on 16 vCPUs (Intel Xeon).", "r²SCAN single point (20 atoms, 210 k-points, spin-polarised): 4.5 min on 16 vCPUs (Intel Xeon).", "Together these used 4.3 vCPU-hours."]}}